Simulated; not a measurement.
{"formula": "BN", "crystal": "cubic BN", "space_group": "F-43m", "property": "how much a point defect lowers the lattice thermal conductivity", "of": {"defect": "Cr on B's site", "site": "4a (0, 0, 0)", "charge": 0, "unpaired_electrons": 3, "masses_amu": {"Cr": 52.0, "B": 10.8}, "1e20_per_cm3_as_percent_of_the_atoms": 0.059}, "method": {"programs": "VASP 6.6.1, with our own scripts for the relaxations and force constants", "steps": ["The defect's spin and starting structure were taken from a separate search of ours in VASP, among several structures.", "The aim was to relax it in r²SCAN in supercells of 64 and 216 sites, and in HSE06 and PBEsol in 64, and to take its force constants from moving the nearby atoms by ±0.02 Å, for its scattering of phonons. The runs have a cutoff of 420 eV and one k-point, away from Γ, but for r²SCAN's relaxation in the small supercell, which has 4 symmetric ones."], "sites_in_the_supercells": {"small": 64, "large": 216}}, "no_result": "Its force constants in r²SCAN, in the small supercell, leave one distortion unstable, but relaxing along that gained under 1 meV. So either its well is too flat for these force constants to resolve, or the single k-point has softened it, and no harmonic scattering rates can be given.", "structure": {"host": {"cell_in_Å": {"r²SCAN": {"a": 3.613}, "HSE06": {"a": 3.597}, "PBEsol": {"a": 3.607}}, "sites_in_r²SCAN": [["B", "4a", 0.0, 0.0, 0.0], ["N", "4c", 0.25, 0.25, 0.25]], "starting_structure": "a measured one from the Crystallography Open Database"}}, "run_times": ["r²SCAN relaxation in VASP, 2 runs (64 atoms): 367 to 1,029 s each on 32 vCPUs (AMD EPYC).", "r²SCAN relaxation in VASP, 2 runs (64 atoms): 72 to 89 s each on 16 vCPUs (AMD EPYC, Intel Xeon).", "r²SCAN force constants in VASP, 2 runs (64 atoms): 2,415 to 3,340 s each on 16 vCPUs (AMD EPYC).", "the change in the force constants, and the supercell's stability, 2 runs: 2 s each on 4 vCPUs (AMD EPYC, Intel Xeon)."]}